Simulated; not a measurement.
{"formula": "MgVPt2", "space_group": "P4/mmm", "property": "magnetic ground state among collinear orders", "method": {"name": "r²SCAN", "program": "dft", "known_error": "On metals of V to Ni other than oxides and halides in our tests, it told rightly whether a magnet has a net moment or is an antiferromagnet in 82 of 96, made strong magnets' net moments 14% too large on average, and gave moments to 13 of 22 that have no magnetic order. Its competing phases and elements may have used any of our builds. Put on one zero, their energies agreed within 0.13 meV per atom in nine of ten, but about one magnetic run in fifty ended in another state."}, "notes": ["The moments are spins alone, and a site's is that within a sphere whose radius is about 0.4 of its atom's shortest bond.", "The values with spin–orbit coupling rest on a further run, with no atom moved and the spins started along c. All the others leave it out.", "Plain r²SCAN's moments in the antiferromagnetic metals that we tested were about right where the measured ones are large, but 1 to 2 μB too high where those are about 2 μB or less. Plain r²SCAN also gives moments, small or large, to many metals that have no magnetic order."], "caution": "Some of these results are doubtful; see the notes after them.", "structure": {"cell": {"a": 2.84, "c": 7.426}, "sites": [["Mg", "1a", 0, 0, 0], ["V", "1b", 0, 0, 0.5], ["Pt", "2h", 0.5, 0.5, 0.2577]], "relaxed_in": "r²SCAN", "starting_structure": "a calculated one from the Alexandria database"}, "values": {"magnetic_order": "antiferromagnetic", "kind_of_order_is_decided_in_this_method": true, "net_moment_μB_per_formula_unit": 0.0, "site_moments_μB": {"V": [1.56, -1.56]}, "with_spin_orbit": {"sizes_of_spin_moments_μB": {"V": 1.55}}, "without_it_on_the_same_k_points": {"sizes_of_spin_moments_μB": {"V": 1.58}}, "list_of_orders": [{"order": "the ground state's order (spins opposed in half of the V–V pairs at 2.84 Å, all at 4.02 Å and all at 7.44 Å)", "energy_meV_per_magnetic_atom": -75}, {"order": "spins opposed in half of the V–V pairs at 2.84 Å, all at 4.02 Å and half at 7.44 Å", "energy_meV_per_magnetic_atom": -67}, {"order": "spins opposed in half of the V–V pairs at 2.84 Å, all at 4.02 Å and none at 7.44 Å", "energy_meV_per_magnetic_atom": -58}, {"order": "spins opposed in all of the V–V pairs at 2.84 Å, none at 4.02 Å and none at 7.44 Å", "energy_meV_per_magnetic_atom": -35}, {"order": "parallel spins", "energy_meV_per_magnetic_atom": 0}]}, "ground_state": {"method": "r²SCAN", "program": "dft", "energy_above_hull_meV_per_atom": 42}, "notes_on_the_results": {"notes": ["By their coarse meshes of k-points, the list's energies can be several meV off.", "Spins are opposed in half of the V–V pairs at 2.84 Å and in all at 4.02 Å. The spins form alternating (101) layers, 2.7 Å apart.", "This is the lowest state found from ten collinear starts. The list's distances and energies, per V, are from rougher runs with fewer k-points, on the structure relaxed from parallel spins. With the two compared states relaxed and with the full k-points, this state lies 81 meV per V below parallel spins. The list leaves out further states, from −28 up.", "In its magnetic order, a distortion strains the crystal by up to 0.3%, which is averaged out in the structure that is given."]}}